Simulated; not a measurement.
{"material": "amorphous Ge₃₈S₄₇Te₁₅", "family": "infrared chalcogenide glasses", "design": {"base": "S", "second": "Te", "second_percent": 15, "third": "Ge", "third_percent": 38, "fourth": null, "fourth_percent": 0}, "nominal_atomic_percent": {"Ge": 38.0, "S": 47.0, "Te": 15.0}, "method": "One cell of this glass, which learned potentials quenched from the melt and DFT then relaxed. One cell's values scatter about the glass's. The melts were cooled under a load, which was chosen to bring six trial glasses near their measured densities. So fast a quench leaves more disorder than a real glass has, and the composition may really crystallise or unmix. VASP then calculated the cells in r²SCAN+rVV10 at one k-point, without spin. A cell counts as relaxed if no force is over 0.15 eV/Å. A learned potential proposes how the ions follow a strain or a field, and directions in which it slides are pinned. That can leave one cell's modulus a fifth too high. The moduli are Voigt's averages, an upper bound. Neighbours are counted within 0.4 Å of the sum of their covalent radii but not across four-membered rings, and their means are over the atoms. The mean bond length averages each kind of bond's median. The formation energy is from the elements' crystals and molecules, whose runs had their own cutoff and k-meshes, with no correction. The electrons' responses are plain r²SCAN's. The spectrum is of independent electrons on a finer mesh, with the empty bands raised by HSE06's shift. Tauc's line is fitted where α is 100,000 to 400,000 per cm. The index is at 1550 nm, from that spectrum alone. The index leaves out the defects' absorption, below the Tauc gap or under 0.25 eV in r²SCAN. A nearly gapless cell's index can be a fifth from the others'.", "check_against_measurements": {"summary": "Against measurements on chalcogenide films and glasses, this method's mean error, and its root-mean-square error in a change, were: density 3% low and 4% (32 cases, and 1 with no value); Young's modulus 14% low and 20% (32 cases); index 7% high and 11% (18 cases); dielectric constant κ 4% high and 24% (8 cases, and 2 with no value); Tauc gap 22% low and 29% (27 cases). Over amorphous materials of all sorts, they were 1% high and 2% for 50 bond lengths, and 1% high and 13% for 53 coordination numbers. Between like materials the Tauc gap did no better than predicting no change. There were too few cases to judge dielectric constant κ. No formation energy or thermal conductivity was compared.", "properties": {"density": {"bar": "met", "least_change_taken_as_resolved": "10%"}, "Young's modulus": {"bar": "missed, with an error in a change of 20%, against a bar of 13% and 44% for predicting no change", "least_change_taken_as_resolved": "22%"}, "refractive index": {"bar": "missed, with an error in a change of 11%, against a bar of 3.5% and 22% for predicting no change", "least_change_taken_as_resolved": "13%"}, "mean bond length": {"bar": "missed, with an error in a change of 2.7% among films, against a bar of 2% and 22% for predicting no change", "least_change_taken_as_resolved": "4%"}, "mean coordination number": {"bar": "missed, with an error in a change of 13% (15% among films), against a bar of 10% and 69% for predicting no change", "least_change_taken_as_resolved": "17%"}}, "failed": {"Tauc gap, between like materials": "an error in a change of 29%, against a bar of 9% and 24% for predicting no change"}}, "atoms_in_the_cell": {"Ge": 38, "S": 47, "Te": 15}, "density_g_per_cm3": 3.508, "youngs_modulus_gpa": 17.573, "mean_coordination": 2.74, "mean_bond_length_angstrom": 2.347, "formation_energy_ev_per_atom": -0.182, "bulk_modulus_gpa": 13.967, "shear_modulus_gpa": 6.81, "failures": [], "structure_from_the_learned_potential": {"cubic_cell_side_angstrom": 14.263, "positions_angstrom": {"Ge": [[0.956, 9.746, 3.741], [11.698, 0.169, 9.317], [5.319, 0.417, 2.981], [3.083, 13.545, 0.926], [9.965, 4.153, 8.675], [12.623, 3.974, 0.94], [4.963, 3.194, 5.071], [9.145, 4.565, 0.603], [6.102, 12.456, 13.435], [5.63, 12.233, 2.838], [3.013, 12.663, 11.747], [3.195, 1.768, 8.353], [9.097, 13.295, 7.42], [7.583, 6.335, 12.4], [0.032, 6.822, 6.787], [13.658, 2.216, 3.048], [7.451, 8.251, 4.401], [4.582, 9.857, 9.994], [11.627, 0.627, 5.624], [9.104, 10.357, 13.023], [1.417, 4.382, 5.042], [13.11, 11.437, 0.717], [7.953, 1.5, 5.359], [9.251, 12.285, 0.487], [13.438, 7.573, 1.288], [11.707, 8.879, 3.528], [9.702, 7.698, 9.733], [11.644, 13.056, 12.469], [7.727, 10.968, 3.152], [2.143, 11.976, 8.153], [2.742, 8.562, 8.671], [10.512, 7.093, 6.52], [1.637, 7.729, 5.065], [7.275, 4.443, 9.308], [2.308, 11.79, 4.194], [7.095, 3.515, 2.411], [10.395, 11.239, 9.738], [4.156, 4.178, 10.775]], "S": [[10.707, 12.898, 5.933], [4.475, 11.367, 4.497], [9.207, 6.575, 13.943], [7.65, 10.429, 5.264], [1.664, 13.276, 2.59], [14.016, 2.219, 0.834], [1.753, 13.467, 13.463], [12.69, 0.291, 3.679], [4.51, 11.737, 0.87], [4.302, 11.581, 8.417], [13.086, 11.412, 12.592], [7.508, 9.037, 2.144], [11.125, 13.611, 0.289], [4.422, 1.017, 4.918], [4.279, 1.166, 1.142], [13.633, 5.766, 14.25], [7.865, 8.016, 10.947], [7.004, 3.398, 5.989], [5.088, 4.179, 3.046], [7.212, 13.939, 6.381], [8.875, 8.036, 7.687], [8.661, 11.321, 8.346], [6.797, 10.514, 12.752], [12.147, 0.721, 11.434], [10.041, 2.165, 5.253], [8.877, 4.734, 2.852], [7.528, 13.799, 0.161], [12.231, 12.277, 9.075], [12.349, 4.007, 3.15], [7.794, 4.307, 11.569], [9.535, 12.156, 2.729], [11.223, 9.276, 10.27], [9.519, 0.576, 8.946], [9.923, 7.736, 4.386], [1.953, 6.012, 3.599], [5.01, 13.685, 11.963], [12.438, 8.093, 7.001], [10.319, 4.939, 6.497], [9.623, 12.351, 11.58], [1.337, 2.361, 4.128], [13.07, 7.109, 3.433], [7.268, 3.39, 0.222], [7.49, 1.286, 3.063], [13.755, 4.758, 6.08], [3.07, 10.492, 11.76], [10.806, 3.29, 14.121], [10.838, 5.862, 9.997]], "Te": [[0.583, 9.989, 8.422], [1.147, 9.31, 1.12], [5.175, 6.105, 9.388], [5.292, 7.049, 13.453], [1.293, 6.36, 8.987], [3.922, 4.724, 13.302], [5.662, 2.236, 9.786], [11.337, 9.183, 0.931], [3.812, 8.35, 6.239], [1.594, 13.804, 9.912], [13.057, 1.568, 7.627], [1.392, 13.315, 6.058], [12.997, 10.89, 4.464], [1.899, 3.047, 10.344], [3.406, 4.372, 6.775]]}}, "structure_relaxed_by_dft": {"cubic_cell_side_angstrom": 14.302, "positions_angstrom": {"Ge": [[1.004, 9.792, 3.559], [11.722, 0.158, 9.346], [5.286, 0.459, 3.019], [3.089, 13.574, 0.982], [9.92, 4.217, 8.632], [12.537, 3.627, 0.85], [4.927, 3.19, 5.198], [9.156, 4.467, 0.647], [6.057, 12.583, 13.485], [5.647, 12.332, 2.89], [2.92, 12.729, 11.875], [3.217, 1.834, 8.498], [9.114, 13.289, 7.455], [7.753, 6.37, 12.491], [14.273, 6.898, 6.642], [13.659, 2.097, 3.102], [7.603, 8.296, 4.242], [4.531, 9.848, 10.156], [11.619, 0.553, 5.667], [9.078, 10.487, 13.153], [1.371, 4.388, 5.045], [13.327, 11.499, 0.809], [7.953, 1.465, 5.371], [9.238, 12.477, 0.481], [13.566, 7.498, 0.614], [11.919, 8.794, 3.271], [9.792, 7.71, 9.705], [11.731, 13.109, 12.537], [7.789, 11.125, 3.171], [2.108, 11.927, 8.295], [2.695, 8.516, 8.739], [10.563, 7.15, 6.435], [1.605, 7.781, 4.925], [7.324, 4.603, 9.368], [2.349, 11.746, 4.277], [7.043, 3.582, 2.467], [10.454, 11.266, 9.786], [4.213, 4.26, 10.838]], "S": [[10.726, 12.849, 5.982], [4.54, 11.293, 4.493], [9.441, 6.463, 13.997], [7.811, 10.426, 5.245], [1.951, 13.509, 2.86], [13.947, 1.841, 0.91], [1.674, 13.504, 13.616], [12.759, 0.152, 3.803], [4.554, 11.798, 0.882], [4.284, 11.523, 8.546], [13.23, 11.527, 12.66], [7.604, 9.235, 2.054], [11.087, 13.774, 0.246], [4.421, 1.001, 4.988], [4.292, 1.179, 1.149], [13.277, 5.286, 13.986], [7.978, 8.023, 10.975], [7.01, 3.34, 6.086], [5.054, 4.207, 3.176], [7.237, 13.906, 6.368], [8.933, 8.076, 7.667], [8.663, 11.343, 8.447], [6.79, 10.682, 12.705], [12.192, 0.741, 11.438], [10.05, 2.126, 5.286], [8.861, 4.742, 2.904], [7.48, 13.949, 0.145], [12.269, 12.307, 9.058], [12.378, 3.888, 3.093], [7.789, 4.339, 11.628], [9.522, 12.417, 2.727], [11.281, 9.3, 10.33], [9.543, 0.58, 8.937], [10.111, 7.719, 4.263], [2.064, 5.964, 3.615], [4.893, 13.812, 12.049], [12.439, 8.12, 7.115], [10.302, 4.988, 6.473], [9.728, 12.422, 11.609], [1.28, 2.315, 4.248], [13.273, 7.092, 2.933], [7.14, 3.516, 0.266], [7.456, 1.333, 3.075], [13.701, 4.829, 5.972], [3.034, 10.55, 11.917], [10.553, 2.852, 0.101], [10.878, 5.846, 10.002]], "Te": [[0.53, 9.967, 8.727], [1.333, 9.855, 1.014], [5.176, 6.213, 9.408], [5.419, 7.2, 13.378], [1.249, 6.277, 8.83], [4.056, 4.859, 13.353], [5.752, 2.363, 9.808], [11.368, 9.457, 0.851], [3.689, 8.508, 6.263], [1.535, 13.837, 9.985], [13.079, 1.537, 7.643], [1.36, 13.213, 6.186], [13.083, 10.738, 4.511], [1.994, 3.0, 10.576], [3.321, 4.466, 6.876]]}}, "run_times": ["melt and quench on a learned NEP in LAMMPS, and an anneal on PET-MAD-S 1.6, 6 runs (100 atoms): 1,312 to 3,011 s each on 4 vCPUs (AMD EPYC).", "r²SCAN+rVV10 relaxation in VASP, 6 runs (100 atoms): 538 to 2,354 s each on 16 vCPUs (AMD EPYC, Intel Xeon).", "r²SCAN response to a field in VASP, 4 runs (100 atoms): 1,046 to 4,602 s each on 16 vCPUs (AMD EPYC, Intel Xeon).", "r²SCAN+rVV10 force constants in VASP, 4 runs (100 atoms): 538 to 747 s each on 16 vCPUs (AMD EPYC, Intel Xeon).", "r²SCAN+rVV10 elastic constants in VASP, 5 runs (100 atoms): 766 to 1,937 s each on 16 vCPUs (AMD EPYC).", "HSE06 levels in VASP, 4 runs (100 atoms): 136 to 214 s each on 16 vCPUs (AMD EPYC, Intel Xeon).", "r²SCAN optical spectrum in VASP, 4 runs (100 atoms): 323 to 798 s each on 16 vCPUs (AMD EPYC, Intel Xeon).", "r²SCAN+rVV10 elastic constants in VASP, with no result: 985 s on 16 vCPUs (AMD EPYC)."]}